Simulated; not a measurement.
{"material": "amorphous Si₆₈B₂₇Zr₅ oxynitride with 59% N", "nominal_atomic_percent": {"B": 11.06, "N": 34.82, "O": 24.2, "Si": 27.87, "Zr": 2.05}, "how_its_cells_were_made": "The learned potential PET-MAD-S 1.6 cooled 6 melts of about 101 atoms (starting temperature 3800 to 4400 K) at 100 to 120 K/ps, with its pressure corrected to DFT's, to 45% of their starting temperature, and then to 300 K in a few ps. VASP, in r²SCAN+rVV10 without spin, then relaxed each glass's atoms and volume at 0 K. Springs kept the hot anions from pairing. So fast a quench leaves more disorder than a real glass has, and the composition may really crystallise or unmix.", "caution": "Some of these results are doubtful; see the notes after them.", "cell": "Number 4 of 6. One cell's values scatter about the glass's.", "atoms_in_the_cell": {"B": 11, "N": 35, "O": 24, "Si": 28, "Zr": 2}, "structure": {"method": "A learned potential's quench, last relaxed in r²SCAN+rVV10 by our DFT code.", "cubic_cell_side_angstrom": 10.65, "positions_angstrom": {"B": [[5.03, 0.74, 9.17], [5.59, 2.91, 6.42], [6.98, 6.3, 8.86], [8.47, 4.27, 9.27], [6.4, 2.82, 8.64], [0.05, 8.95, 4.36], [2.12, 5.54, 7.98], [3.55, 7.44, 4.06], [1.1, 2.25, 2.45], [3.91, 3.17, 1.04], [8.57, 6.48, 7.52]], "N": [[8.21, 6.31, 3.47], [6.23, 1.33, 9.13], [0.5, 9.91, 3.36], [5.71, 5.96, 9.41], [6.54, 8.03, 5.03], [3.93, 1.77, 3.82], [3.74, 6.57, 0.93], [5.57, 3.6, 7.81], [7.23, 7.42, 7.87], [5.56, 0.08, 4.84], [6.6, 2.43, 3.2], [8.12, 4.03, 1.67], [5.08, 6.07, 6.54], [8.16, 5.54, 8.69], [3.75, 8.43, 5.1], [5.26, 9.35, 7.28], [0.87, 8.44, 5.46], [9.29, 8.7, 4.17], [8.8, 0.19, 9.24], [9.63, 4.1, 10.11], [3.4, 5.6, 8.69], [0.83, 1.22, 9.68], [0.34, 2.94, 1.42], [7.46, 8.84, 2.25], [6.48, 9.16, 10.57], [4.33, 6.26, 3.81], [9.92, 7.18, 7.6], [5.7, 3.94, 5.22], [3.55, 3.98, 2.23], [8.08, 6.01, 6.18], [5.99, 5.12, 2.07], [1.15, 4.63, 8.42], [7.67, 3.1, 9.19], [1.77, 1.11, 1.81], [6.96, 2.16, 6.07]], "O": [[2.57, 7.69, 3.11], [3.97, 0.06, 9.18], [2.54, 9.06, 7.49], [8.2, 0.61, 4.27], [8.57, 3.9, 4.53], [5.72, 0.39, 1.93], [4.6, 8.81, 2.03], [3.0, 2.72, 0.13], [2.12, 9.1, 1.06], [8.54, 1.77, 0.68], [3.17, 4.25, 4.98], [7.87, 6.63, 0.81], [8.78, 8.28, 9.88], [10.45, 5.91, 5.18], [0.19, 6.64, 10.14], [3.92, 8.18, 9.53], [1.85, 6.4, 6.89], [4.43, 1.99, 6.51], [7.74, 10.18, 6.64], [0.35, 9.21, 9.21], [1.45, 2.8, 3.65], [10.34, 10.17, 0.92], [2.68, 0.12, 5.61], [5.28, 2.9, 0.83]], "Si": [[10.43, 10.63, 9.83], [3.2, 8.05, 1.66], [1.5, 1.98, 0.3], [7.23, 0.6, 5.58], [8.91, 5.48, 4.84], [6.47, 3.48, 1.86], [5.28, 9.08, 5.57], [0.22, 5.1, 9.6], [3.99, 1.01, 5.34], [7.62, 5.62, 2.04], [3.92, 9.22, 8.3], [3.02, 3.25, 3.7], [7.11, 3.19, 4.71], [7.75, 8.19, 0.53], [1.17, 10.18, 1.84], [2.38, 9.17, 5.87], [4.94, 5.16, 8.05], [4.56, 5.16, 5.14], [7.97, 1.51, 9.8], [4.16, 6.59, 9.88], [0.42, 6.95, 6.3], [7.83, 7.94, 3.84], [5.94, 9.5, 1.5], [5.45, 1.18, 3.32], [4.35, 5.53, 2.23], [9.41, 3.22, 0.91], [10.22, 7.81, 9.16], [6.61, 6.85, 6.32]], "Zr": [[7.29, 9.47, 8.42], [9.15, 10.3, 2.85]]}}, "density": {"method": "The volume that VASP's r²SCAN+rVV10 gave after the learned potential's quench.", "known_error": "It was 4% from the measured density (root mean square) in 45 oxide glasses and dense films.", "g_per_cm3": 2.7}, "thermal_conductivity": {"method": "Calculated by the harmonic theory of Allen and Feldman, in r²SCAN+rVV10 without spin, by our plane-wave PAW DFT code. That relaxed the cell's atoms again at its volume, to 0.003 eV/Å, and found its force constants by perturbation theory, at 500 eV and Γ. They were interpolated to 4×4×4 wavevectors, with the long-ranged forces of the Born charges. A mode's diffusivity sums its couplings to the others by the heat flux, and we gave that sum's delta function a Gaussian's standard deviation of 1.8 meV, which is four spacings of the lower half of the modes. The modes have Bose–Einstein statistics, and the structure is frozen at every temperature. Anharmonicity, the long free paths of sound waves, any electrons' heat and a film's interfaces are left out.", "known_error": "It usually reads low, and it failed its check on films. For about 55 bulk oxide glasses at room temperature, it gave a median 0.8 of the measured value, and 0.65 to 1.1 for eight in ten. About a quarter of those were measured as diffusivities, which we multiplied by our own heat capacities. For 19 oxide and nitride films the median was 0.8 too, but that range was 0.5 to 1.6, and it predicted the changes between one laboratory's films no better than assuming none. In–Zn and In–Ga–Zn oxides read 0.45 to 0.75, and no oxide of Hf or Zr could be checked. Other temperatures are nearly unchecked, and the cold values can be much lower still, as Si₃N₄'s was at 100 K.", "cautions": ["Some of these results are doubtful; see the notes after them."], "at_300_k_w_per_m_k": 0.928, "along_x_y_and_z_at_300_k_w_per_m_k": [0.909, 1.03, 0.845], "by_temperature_w_per_m_k": {"100 K": 0.376, "150 K": 0.572, "200 K": 0.722, "250 K": 0.838, "300 K": 0.928, "400 K": 1.05, "500 K": 1.14, "600 K": 1.19}, "notes_on_the_results": {"cautions": ["In this cell, halving or doubling the Gaussian changes the value at 100 K by 10%."]}}, "dielectric_response": {"method": "Perturbation theory in r²SCAN+rVV10 by our DFT code, on a shifted 2×2×2 mesh, with the ions' part from the harmonic modes at Γ. One soft mode can dominate that part in a cell.", "known_error": "These weren't themselves checked against measurements. In 356 oxide cells both constants were a median 2% above those of a method in VASP, whose static constant erred by about 25% against measured oxides. That one was 1.6 to 1.8 times too high for five of nine films with much La or Zr, and only 0.4 to 0.6 of the four highest measured constants, those of Nb₂O₅, SrTa₂O₆, LaLuO₃ and a bismuth borate.", "electronic_dielectric_constant": 3.28, "static_dielectric_constant": 6.25, "mean_born_charges_e": {"B": 2.12, "N": -2.18, "O": -1.86, "Si": 3.18, "Zr": 4.27}}, "notes_on_the_results": {"caution": ["In this cell, as last relaxed in r²SCAN+rVV10 by our DFT code, boron has only two neighbours within 2 Å at 1 of 11 sites. The learned potential's fast quench often leaves such atoms, which a real glass needn't have. In r²SCAN+rVV10, cells with them typically have a harmonic mode at 1,800 to 2,100 cm⁻¹, which cells without them lack."]}, "run_times": ["r²SCAN+rVV10 relaxation, perturbation theory with a field and Allen–Feldman sums in our DFT code (100 atoms): 445 s on 16 vCPUs (AMD EPYC)."]}